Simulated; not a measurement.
{"material": "amorphous La₂O₃", "defect": "P in place of La", "method": "These results are calculated by density functional theory, in the hybrid HSE06 unless a key names another functional. The film is modelled by 6 periodic cells, with no surface, which were chosen from 9 for a low energy and a wide gap. First the learned potential PET-MAD-S 1.6 quenched them from the melt at about 400 K/ps, with springs to keep hot anions from pairing. r²SCAN then aged each by keeping whichever of over 100 local disturbances lowered it, and r²SCAN+rVV10 relaxed it to zero stress. Plain r²SCAN then relaxed its atoms once more. Each site is a random La atom of a cell. The film only relaxes about the defect, and isn't melted or annealed with it, so an impurity that was there during growth may be bonded otherwise. Our plane-wave PAW DFT code relaxed each charge at fixed volume and spin, first in r²SCAN (500 eV) from distorted starts and from the neighbouring charges' structures, and then in HSE06 (450 eV) from the best of those, at Γ. Spin–orbit coupling and zero-point motion are left out. Charged cells have Kumagai and Oba's correction, and vertical levels that of Gake et al., both in our own code, with the film's dielectric constants from perturbation theory in r²SCAN, at Γ in one to three of its cells.", "known_error": "In our tests, mostly on vacancies, H and main-group guests in oxides and nitrides, a site's thermodynamic level in HSE06 moved by 0.05 eV in VASP at the same structures (root mean square), by 0.2 in a cell four times as large, and by 0.2 with 60% more starts, which moved a mean of six sites by 0.1. Most hardly moved, and a few by 1 eV or more. Those starts moved HSE06's vertical levels by 0.4 eV, and formation energies in both HSE06 and r²SCAN by 0.2, apart from two sites in Si₃N₄. Where we compared them, HSE06's gaps of such cells lay from about 1.5 eV under measured ones (SiO₂ and AlN) to about 1 over (Nb₂O₅), so whether a level near an edge is in a real film's gap isn't settled.", "check_against_measurements": "In HSE06, eleven vertical levels in amorphous oxides were 0.9 eV from measured absorption, photoemission and detrapping energies (root mean square), which misses our bar of 0.6, though an absorption also has the attraction that these leave out. The error in a change was 1.2 eV, against 2.1 for predicting none. HSE06's thermodynamic levels in two silicate glasses failed against redox potentials in melts: under 80% of pairs were in order, and changes were worse than predicting none. A melt compensates each charge and these cells don't, and the errors follow the defect's charge, by about 1 eV for each unit.", "definitions": "A level is the Fermi level at which two relaxed charges are equal in energy, whatever barrier lies between them. A vertical level keeps the atoms of its first charge, and has no attraction between electron and hole. Each method's edges are its own highest filled and lowest empty levels of the same cell with nothing added. They can be tail states, and they and the film's own traps can lie on the miscoordinated atoms that a fast quench leaves. U is the level at which a charge gains an electron less that at which it loses one. It is given only at sites where every carrier is on or beside the defect, and the spin on the P changes in both steps with no bond between anions made or broken, so its mean needn't be the difference of the mean levels. A carrier counts as spread if under about half of it lies in a sphere of 15 atoms' volume. So small a cell can't hold a shallow, hydrogen-like state. A state with no unpaired electron is spin-restricted. Each method has its own state of each charge, which is the lowest that it found, except that one with a spread carrier has to be 0.7 eV lower to count, and one with a carrier trapped elsewhere 0.5 eV. Charges that weren't tried can be lower, as the film itself can trap further carriers. A bond is any contact within 0.45 Å of the covalent radii's sum that no third atom bridges at over 80°. Formation energies have the Fermi level at the method's own valence edge, and exchange atoms with black P and double hcp La. They leave out what the glass itself gained, where undoing the defect shows a gain. If the P held all the change, its formal valence would be the charge plus 3. An atom's spin or share is that in its Voronoi cell.", "charges_tried": ["+2", "+1", "0", "−1"], "site": "1 of 6", "caution": "Some of these results are doubtful; see the notes after them.", "place_angstrom": [10.48, 9.98, 0.78], "bonds_of_the_La_that_was_there_in_r2scan": "O at 2.33, O at 2.37, O at 2.37, O at 2.45, O at 2.52, O at 2.57 Å", "the_host_cells_atoms_by_number_of_bonds_in_r2scan": {"La": {"5": 2, "6": 22, "7": 17, "8": 1}, "O": {"3": 2, "4": 44, "5": 15, "6": 2}}, "structure_before_relaxing_made_from_the_r2scan_host": {"lattice_angstrom": [[12.027, 0.23, 0.23], [0.225, 12.414, -0.317], [0.245, -0.328, 12.133]], "positions_angstrom": {"La1": [8.21, 11.82, 6.51], "La2": [6.06, 0.1, 10.28], "La3": [2.31, 11.12, 9.7], "La4": [4.23, 10.18, 3.52], "La5": [5.82, 3.58, 11.82], "La6": [10.24, 11.91, 10.28], "La7": [8.06, 4.83, 2.61], "La8": [2.68, 5.59, 10.48], "La9": [1.64, 2.22, 10.28], "La10": [10.46, 7.85, 5.32], "La11": [8.44, 8.94, 8.68], "La12": [3.69, 0.41, 1.14], "La13": [8.68, 6.9, 11.78], "La14": [6.08, 7.59, 5.55], "La15": [1.89, 1.33, 4.78], "La16": [4.69, 2.47, 7.89], "La17": [1.86, 6.72, 3.96], "La18": [10.92, 2.04, 8.06], "La19": [7.89, 3.05, 5.91], "La20": [12.02, 8.44, 9.94], "La21": [5.65, 0.74, 4.33], "La22": [10.21, 0.74, 4.25], "La23": [6.44, 10.21, 0.36], "La24": [6.69, 5.4, 8.74], "La25": [4.8, 11.11, 6.89], "La26": [12.77, 10.44, 3.64], "La27": [10.15, 3.08, 11.61], "La28": [5.02, 7.0, 1.94], "La29": [11.16, 4.2, 4.68], "La30": [8.05, 9.98, 3.64], "La31": [2.45, 8.18, 7.1], "La32": [12.13, 0.87, 1.32], "La33": [2.09, 3.74, 1.67], "La34": [11.43, 6.48, 1.63], "La35": [10.75, 5.68, 8.29], "La36": [7.64, 1.15, 1.41], "La37": [1.79, 4.49, 6.97], "La38": [4.96, 8.41, 9.93], "La39": [-0.36, 10.62, 6.63], "La40": [4.68, 4.27, 4.52], "La41": [2.13, 8.89, 0.52], "O42": [6.67, 15.31, 3.55], "O43": [10.18, 0.83, 12.66], "O44": [6.18, 3.08, 9.66], "O45": [8.02, 11.68, 11.45], "O46": [12.71, 5.19, 3.24], "O47": [3.74, 9.72, 8.36], "O48": [10.08, 10.51, 5.04], "O49": [8.19, 8.41, 5.53], "O50": [3.61, -0.27, 5.23], "O51": [4.93, 5.98, 10.16], "O52": [11.24, 11.61, 2.31], "O53": [4.13, 9.05, 5.65], "O54": [0.99, 9.72, 8.24], "O55": [7.79, 3.27, 0.75], "O56": [0.81, 8.76, 5.38], "O57": [8.37, 9.17, 1.33], "O58": [9.26, 3.05, 3.93], "O59": [9.66, 4.15, 6.99], "O60": [2.84, 3.67, 8.86], "O61": [6.36, 1.2, 6.61], "O62": [0.34, 0.31, 9.21], "O63": [3.15, 6.08, 5.79], "O64": [12.26, -0.14, 5.5], "O65": [0.18, 1.83, 3.12], "O66": [6.65, 5.93, 0.74], "O67": [6.82, 10.91, 8.23], "O68": [5.76, 1.3, 12.34], "O69": [12.46, 2.97, 6.36], "O70": [11.65, 3.73, 9.54], "O71": [9.92, 6.11, 3.69], "O72": [10.47, 8.05, 7.76], "O73": [12.19, 3.25, 0.33], "O74": [6.25, 5.93, 3.83], "O75": [5.4, -0.7, 2.39], "O76": [9.75, 11.13, 8.1], "O77": [3.37, 2.08, 2.91], "O78": [2.57, 8.07, 10.4], "O79": [2.37, 11.26, 1.96], "O80": [3.37, 2.91, 5.96], "O81": [1.17, 6.3, 8.57], "O82": [11.95, 6.03, 6.03], "O83": [6.0, 8.74, 3.21], "O84": [3.52, 5.35, 2.78], "O85": [7.18, 8.46, 10.69], "O86": [1.92, 6.2, 12.65], "O87": [3.96, 0.41, 8.9], "O88": [8.23, 12.45, 3.33], "O89": [9.57, 5.42, 0.74], "O90": [2.79, 8.46, 2.81], "O91": [9.47, 1.61, 9.86], "O92": [2.41, 12.83, 11.41], "O93": [6.44, 10.93, 5.06], "O94": [6.06, 4.38, 6.74], "O95": [6.32, 7.57, 7.95], "O96": [8.83, 6.16, 9.56], "O97": [11.71, 8.67, 2.54], "O98": [3.4, 3.55, 11.76], "O99": [4.47, 8.76, 0.38], "O100": [9.95, 9.49, 10.46], "O101": [0.57, 10.22, 11.31], "O102": [11.13, 7.52, 11.95], "O103": [4.73, -1.43, 11.38], "O104": [9.4, 1.2, 6.42], "P105": [10.48, 9.98, 0.78]}}, "gap_in_hse06_ev": 4.92, "gap_in_r2scan_ev": 3.86, "levels": [{"charges": "+2/+1", "above_valence_edge_in_hse06_ev": 3.79, "below_conduction_edge_in_hse06_ev": 1.13, "above_valence_edge_in_r2scan_ev": 2.95, "notes_on_hse06": ["Here a carrier lies mainly on the film's atoms beyond the defect's first neighbours at charge +1, in a trap that the film has anyway or that the defect made."]}, {"charges": "+1/0", "above_valence_edge_in_hse06_ev": 2.45, "below_conduction_edge_in_hse06_ev": 2.47, "above_valence_edge_in_r2scan_ev": 1.64, "notes_on_hse06": ["Here a carrier lies mainly on the film's atoms beyond the defect's first neighbours at charge +1, in a trap that the film has anyway or that the defect made."]}, {"charges": "0/−1", "above_valence_edge_in_hse06_ev": 4.6, "below_conduction_edge_in_hse06_ev": 0.32, "above_valence_edge_in_r2scan_ev": 3.79}, {"charges": "+2/0", "above_valence_edge_in_hse06_ev": 3.12, "below_conduction_edge_in_hse06_ev": 1.8, "above_valence_edge_in_r2scan_ev": 2.3}], "vertical_levels": [{"from_charge": "0", "to_charge": "+1", "above_valence_edge_in_hse06_ev": 0.47, "below_conduction_edge_in_hse06_ev": 4.45}, {"from_charge": "−1", "to_charge": "0", "above_valence_edge_in_hse06_ev": 1.78, "below_conduction_edge_in_hse06_ev": 3.14}], "states_in_hse06": [{"charge": "+2", "unpaired_electrons": 0, "lowest_of_the_charges_tried_at_fermi_levels": "below 3.12 eV", "correction_included_in_hse06_ev": -0.09, "bonds_of_the_added_P": "O at 1.53, O at 1.54, O at 1.55, O at 1.56 Å", "unpaired_electrons_tried_in_either_method": [0], "starts": {"HSE06": 1, "r²SCAN": 15}, "largest_force_ev_per_angstrom": 0.036, "relaxed_positions_of_atoms_that_moved_over_0.15_angstrom": {"La1": [8.34, 11.68, 6.51], "La3": [2.32, 11.24, 9.51], "La7": [7.99, 4.77, 2.74], "La10": [10.56, 7.87, 5.47], "La13": [8.35, 6.67, 11.83], "La14": [6.34, 7.84, 5.53], "La20": [12.15, 8.6, 9.98], "La26": [12.53, 10.37, 3.64], "La29": [11.06, 4.29, 4.81], "La30": [8.31, 10.13, 3.49], "La31": [2.55, 8.25, 6.99], "La32": [12.13, 0.68, 1.11], "La34": [11.28, 6.64, 1.86], "La35": [10.71, 5.63, 8.48], "La39": [-0.13, 10.89, 6.73], "La40": [4.68, 4.41, 4.67], "O46": [12.56, 5.22, 3.24], "O48": [10.24, 10.71, 4.75], "O49": [8.4, 8.78, 5.83], "O50": [3.72, -0.26, 5.1], "O51": [4.89, 6.1, 10.08], "O52": [10.56, 10.84, 1.52], "O53": [4.32, 9.07, 5.54], "O56": [0.94, 9.01, 5.47], "O57": [9.17, 8.77, 1.35], "O62": [0.54, 0.21, 8.59], "O64": [12.36, -0.19, 5.34], "O65": [0.08, 1.54, 3.02], "O66": [6.49, 5.84, 0.81], "O71": [9.74, 6.11, 3.87], "O72": [10.41, 7.94, 8.27], "O74": [6.24, 6.1, 3.92], "O76": [9.85, 10.93, 8.18], "O77": [3.16, 2.04, 2.74], "O79": [2.08, 11.13, 1.76], "O81": [1.04, 6.33, 8.81], "O82": [11.87, 6.07, 6.2], "O83": [6.26, 8.93, 2.78], "O86": [1.76, 6.18, 12.66], "O91": [9.69, 1.6, 9.94], "O93": [6.59, 10.89, 4.95], "O95": [6.47, 7.56, 7.86], "O96": [8.71, 5.75, 9.81], "O97": [11.79, 8.19, 3.48], "O100": [10.04, 9.48, 11.33], "O101": [0.4, 10.82, 10.84], "O102": [11.81, 8.43, 12.63], "O103": [4.84, -1.52, 11.42], "P105": [10.28, 9.62, 0.64]}}, {"charge": "+1", "unpaired_electrons": 1, "carriers": "some trapped elsewhere in the film", "correction_included_in_hse06_ev": -0.09, "bonds_of_the_added_P": "O at 1.53, O at 1.54, O at 1.55, O at 1.56 Å", "atoms_with_most_spin": [{"atom": "La20", "spin": 0.18, "from_the_added_atom_angstrom": 3.3, "bonds": "O at 2.23, O at 2.50, O at 2.53, O at 2.59, O at 2.67, O at 2.72, O at 2.78 Å"}, {"atom": "La35", "spin": 0.15, "from_the_added_atom_angstrom": 5.7, "bonds": "O at 2.33, O at 2.35, O at 2.41, O at 2.42, O at 2.73, O at 2.81 Å"}, {"atom": "La13", "spin": 0.14, "from_the_added_atom_angstrom": 3.6, "bonds": "O at 2.24, O at 2.33, O at 2.38, O at 2.42, O at 2.72 Å"}], "other_minima": [{"uncorrected_energy_over_this_in_hse06_ev": 0.66, "unpaired_electrons": 1, "carriers": "on or beside the defect"}, {"uncorrected_energy_over_this_in_hse06_ev": 0.99, "unpaired_electrons": 1, "carriers": "on or beside the defect"}], "unpaired_electrons_tried_in_either_method": [1], "starts": {"HSE06": 3, "r²SCAN": 27}, "largest_force_ev_per_angstrom": 0.035, "relaxed_positions_of_atoms_that_moved_over_0.15_angstrom": {"La1": [8.33, 11.71, 6.5], "La3": [2.3, 11.25, 9.48], "La7": [7.99, 4.82, 2.78], "La9": [1.79, 2.35, 10.29], "La10": [10.52, 7.84, 5.49], "La11": [8.34, 8.95, 8.57], "La13": [8.48, 6.65, 11.8], "La14": [6.34, 7.8, 5.57], "La18": [11.05, 2.12, 7.99], "La20": [12.13, 8.59, 10.06], "La26": [12.53, 10.33, 3.63], "La27": [10.15, 3.13, 11.77], "La29": [11.08, 4.33, 4.79], "La30": [8.31, 10.15, 3.52], "La32": [12.14, 0.72, 1.09], "La34": [11.35, 6.73, 1.71], "La35": [10.7, 5.65, 8.56], "La39": [-0.15, 10.86, 6.71], "La40": [4.66, 4.41, 4.67], "O42": [6.64, 15.41, 3.68], "O46": [12.52, 5.26, 3.16], "O48": [10.23, 10.68, 4.79], "O49": [8.36, 8.82, 5.93], "O50": [3.72, -0.28, 5.11], "O51": [4.87, 6.13, 10.14], "O52": [10.5, 10.97, 1.63], "O53": [4.37, 9.04, 5.56], "O56": [0.95, 9.01, 5.47], "O57": [9.27, 8.8, 1.41], "O60": [3.0, 3.76, 8.86], "O62": [0.57, 0.17, 8.49], "O64": [12.33, -0.2, 5.3], "O65": [0.1, 1.6, 2.98], "O66": [6.53, 5.87, 0.82], "O69": [12.47, 2.99, 6.18], "O70": [12.09, 3.8, 9.24], "O71": [9.61, 6.13, 4.1], "O72": [10.38, 7.94, 8.28], "O74": [6.2, 6.11, 3.93], "O76": [9.83, 10.98, 8.2], "O77": [3.18, 2.04, 2.74], "O78": [2.55, 8.27, 10.47], "O79": [2.08, 11.18, 1.75], "O81": [1.25, 6.49, 8.64], "O83": [6.3, 8.93, 2.8], "O86": [1.79, 6.28, 12.65], "O89": [9.52, 5.51, 1.02], "O91": [9.85, 1.71, 9.97], "O93": [6.58, 10.92, 4.96], "O96": [8.66, 5.54, 9.87], "O97": [11.77, 8.16, 3.48], "O100": [10.08, 9.6, 11.43], "O101": [0.37, 10.94, 10.84], "O102": [11.93, 8.67, 12.77], "O103": [4.87, -1.52, 11.43], "P105": [10.32, 9.74, 0.73]}}, {"charge": "0", "unpaired_electrons": 0, "carriers": "on or beside the defect", "lowest_of_the_charges_tried_at_fermi_levels": "above 3.12 eV and below 4.60 eV", "bonds_of_the_added_P": "O at 1.60, O at 1.61, O at 1.62, La at 3.22 Å", "unpaired_electrons_tried_in_either_method": [0, 2], "starts": {"HSE06": 2, "r²SCAN": 43}, "largest_force_ev_per_angstrom": 0.008, "relaxed_positions_of_atoms_that_moved_over_0.15_angstrom": {"La1": [8.31, 11.63, 6.53], "La3": [2.27, 11.25, 9.49], "La6": [10.23, 11.81, 10.42], "La9": [1.71, 2.34, 10.33], "La10": [10.29, 7.67, 5.37], "La11": [8.41, 8.77, 8.64], "La13": [8.57, 6.65, 11.7], "La14": [6.25, 7.75, 5.62], "La19": [7.93, 2.95, 6.01], "La20": [12.23, 8.54, 10.3], "La26": [12.54, 10.3, 3.64], "La30": [8.23, 10.16, 3.53], "La32": [12.11, 0.76, 1.15], "La34": [11.33, 6.73, 1.78], "La35": [10.58, 5.67, 8.58], "La39": [-0.16, 10.82, 6.7], "La40": [4.67, 4.4, 4.67], "La41": [2.23, 8.98, 0.58], "O42": [6.64, 15.43, 3.64], "O46": [12.57, 5.26, 3.16], "O48": [10.18, 10.74, 4.93], "O49": [8.19, 8.85, 5.47], "O52": [10.73, 11.06, 2.0], "O53": [4.31, 9.05, 5.57], "O54": [0.91, 9.55, 8.3], "O56": [1.01, 9.04, 5.52], "O57": [9.05, 9.23, 1.32], "O59": [9.73, 3.96, 7.08], "O62": [0.55, 0.14, 8.54], "O63": [3.06, 6.06, 5.92], "O64": [12.34, -0.21, 5.29], "O65": [0.09, 1.67, 3.05], "O66": [6.57, 5.85, 0.86], "O71": [9.7, 6.03, 3.84], "O72": [9.24, 7.06, 7.4], "O74": [6.22, 6.08, 3.93], "O76": [9.85, 10.69, 8.2], "O77": [3.18, 2.02, 2.75], "O78": [2.66, 8.21, 10.45], "O79": [2.19, 11.15, 1.8], "O81": [1.1, 6.41, 8.74], "O83": [6.2, 8.95, 2.8], "O86": [1.6, 6.35, 12.44], "O91": [9.7, 1.48, 9.91], "O96": [8.67, 5.09, 10.07], "O97": [11.78, 8.13, 3.54], "O100": [10.14, 7.62, 10.07], "O101": [0.4, 10.84, 10.9], "O102": [11.74, 8.73, 12.84], "O103": [4.86, -1.54, 11.44], "O104": [9.49, 1.05, 6.44], "P105": [10.29, 10.11, 0.77]}}, {"charge": "−1", "unpaired_electrons": 1, "carriers": "on or beside the defect", "lowest_of_the_charges_tried_at_fermi_levels": "above 4.60 eV", "correction_included_in_hse06_ev": 0.2, "bonds_of_the_added_P": "O at 1.57, O at 1.61, La at 3.19 Å", "atoms_with_most_spin": [{"atom": "P105", "spin": 0.57}, {"atom": "O57", "spin": 0.1, "from_the_added_atom_angstrom": 1.6, "bonds": "P at 1.61, La at 2.64, La at 2.66, La at 2.70 Å"}], "other_minima": [{"uncorrected_energy_over_this_in_hse06_ev": 0.13, "unpaired_electrons": 1}], "unpaired_electrons_tried_in_either_method": [1], "starts": {"HSE06": 2, "r²SCAN": 32}, "largest_force_ev_per_angstrom": 0.019, "relaxed_positions_of_atoms_that_moved_over_0.15_angstrom": {"La3": [2.23, 11.2, 9.56], "La9": [1.68, 2.34, 10.38], "La13": [8.48, 6.6, 11.67], "La14": [6.21, 7.73, 5.56], "La20": [12.21, 8.49, 10.43], "La30": [8.18, 10.17, 3.47], "La32": [12.06, 0.74, 1.22], "La33": [1.93, 3.64, 1.76], "La34": [11.28, 6.74, 1.76], "La35": [10.56, 5.71, 8.57], "La39": [-0.23, 10.78, 6.75], "La40": [4.65, 4.36, 4.64], "La41": [2.26, 9.05, 0.54], "O42": [6.65, 15.42, 3.67], "O44": [6.01, 3.07, 9.66], "O46": [12.59, 5.33, 3.08], "O47": [3.67, 9.77, 8.24], "O48": [10.04, 10.7, 5.1], "O49": [8.18, 8.53, 5.02], "O51": [4.89, 6.11, 10.03], "O52": [11.32, 11.74, 2.45], "O53": [4.25, 9.05, 5.54], "O54": [0.82, 9.53, 8.38], "O56": [0.91, 9.01, 5.59], "O57": [8.71, 9.08, 1.11], "O62": [0.41, 0.12, 8.72], "O66": [6.49, 5.8, 0.81], "O71": [9.79, 6.03, 3.74], "O72": [9.49, 7.34, 7.4], "O74": [6.17, 6.05, 3.9], "O76": [9.78, 10.78, 8.27], "O78": [2.67, 8.33, 10.39], "O79": [2.43, 11.12, 1.89], "O81": [1.13, 6.41, 8.71], "O83": [6.11, 8.96, 2.72], "O86": [1.37, 6.59, 12.18], "O88": [8.25, 12.6, 3.3], "O91": [9.64, 1.53, 9.9], "O96": [8.62, 5.1, 9.98], "O97": [11.84, 8.21, 3.44], "O98": [3.26, 3.67, 11.84], "O99": [4.49, 8.62, 0.29], "O100": [10.13, 7.54, 10.14], "O101": [0.41, 10.75, 11.03], "O102": [11.44, 8.75, 12.87], "P105": [9.92, 9.97, 0.53]}}], "notes_on_the_results": {"caution": ["This cell began to crystallise in the search, at one charge or more, by the strength of its Bragg reflections. So its levels and bonds needn't be an amorphous film's, and its searched states are given no formation energy."]}}